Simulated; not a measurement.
{"title": "On fluorinated α-Al₂O₃(0001), with 15.3 F per nm², one Al atom takes 1 C₂H₅ in exchange for the surface's halide", "sort": "ligand exchange", "process": "A model of a step in thermal atomic layer etching. Materials and reagents are varied systematically, so this pair needn't be a known or workable etch.", "surface": "fluorinated α-Al₂O₃(0001), with 15.3 F per nm². The reacting atom is one of the top Al atoms, chosen for its bonds to F. It starts with 3 O and 3 F as neighbours, of which no F is terminal.", "notation": "Each energy is that of its equation's right side less the left, so it's negative where energy is released. What isn't in square brackets is a gas.", "series": [{"series": "On fluorides and fluorinated surfaces, a metal atom takes 1 C₂H₅ in exchange for the surface's halide", "what_changes": "the surface", "here": "fluorinated α-Al₂O₃(0001), with 15.3 F per nm²"}, {"series": "On surfaces of Al₂O₃ that end in a halide, a metal atom takes 1 C₂H₅ in exchange for the surface's halide", "what_changes": "the face or the site", "here": "fluorinated α-Al₂O₃(0001), with 15.3 F per nm²"}, {"series": "On fluorinated α-Al₂O₃(0001), with 15.3 F per nm², one Al atom takes 1 of an anionic ligand in exchange for the surface's halide", "what_changes": "the ligand", "here": "C₂H₅"}, {"series": "On fluorinated α-Al₂O₃(0001), with 15.3 F per nm², one Al atom takes one C₂H₅ after another", "what_changes": "their number", "here": 1}], "method": {"slab": "The slab was cut from the bulk crystal, with 4 Al–O₃–Al layers, of which the lowest is held. Each outer Al and its three O were replaced by three F. Its back has the same ending, which is held too. For this record DFT relaxed all but the 28 held atoms of the slab's 126 (Al₄₂O₄₂F₄₂), in a periodic cell of 12.58 by 12.58 Å at 120° (1.37 nm²) that is 25 Å high.", "dft": "Plane-wave PAW DFT in our DFT code, with a cutoff of 570 eV (around which the plane waves fade out), the Γ point alone, Gaussian smearing of 0.02 eV and a dipole correction. Each gas is one molecule in a box, at the same cutoff. Structures were converged on r²SCAN+rVV10's own forces, to 0.03 eV/Å unless a doubt says otherwise, by our optimiser, in which a learned potential only chooses the next point. Each energy is then a single point with a search for lower electronic states, magnetic ones included. The values in HSE06-D3(BJ), rev-vdW-DF2, RPBE and ωB97M-V are such single points on r²SCAN+rVV10's structures, and not those methods' own minima or saddles. RPBE has no dispersion term, so can put a state that dispersion binds, as it does a large adsorbed molecule, far too high.", "search": "Each changed surface was searched with the potential PET-MAD-S 1.6, learned from r²SCAN without spin, with D3(BJ) added, in 144 to 480 relaxations from random starts, short hot dynamics, ligands placed anew and hops of anions. Only forms in which every ligand is whole and bonded to the reacting atom, and no other metal atom has moved by over 1.6 Å, were counted. Those counts include a deeper search, from new starts and with more moves of anions, for the surface without its Al atom and 3 F. The vacancy was also searched without the limit on moves, which gained 0.1 eV at most. Molecules' shapes and spins were searched with the learned potential OrbMol-v2. DFT relaxed the lowest one or few of each, and its own lowest is given. A lower form may exist."}, "known_errors": ["This sort missed our check against the temperatures at which chlorosilanes and TiCl₄ begin to etch fluoride powders, which tests only an order. Over 17 cases, the energy of an atom's whole removal from one flat face in r²SCAN+rVV10 put 28 of 38 like pairs (74%) in the measured order, where the mark was 75% and chance gives 50%. Those cases rest on seven slabs, and no other ligand or sort of surface was tested.", "A search with twice the effort and another seed led DFT to a form of one of the changed surfaces over 0.1 eV lower in 11 of 46 repeated cases (by up to 1.33 eV). Those repeats were made without any deeper search. On halides, slabs with 1.5 to 2.1 times the atoms changed 12 cases' energies by 0.076 eV on average (2.1% of their mean size), and by at most 0.22. VASP, on the same structures and where it found the same total moments, changed 26 cases' energies by 0.035 eV on average (1.3% of their mean size), and by at most 0.18. A finer k-mesh changed 24 cases' energies by 0.007 eV on average (0.2% of their mean size), and by at most 0.08.", "With two or more ligands on the atom, one search alone can miss a far lower form. ", "Molecules and crystals passed our check of the changes between like cases, against measured or tabulated enthalpies, which include the vibrations that these energies lack. r²SCAN+rVV10's mean errors, with their shares of the enthalpies' mean size, were 0.17 eV (5%) for 19 sublimations of halides, 0.10 eV (9%) for 13 gaseous dimers and adducts, 0.31 eV (33%) for 9 gas reactions that each exchange two to four F for Cl (half of it from InF₃ alone) and 0.33 eV (35%) for 4 reactions that form gaseous acetylacetonates. In the first two groups its values mostly lie above the enthalpies. On r²SCAN+rVV10's structures the four shares were 4, 8, 50 and 52% in HSE06-D3(BJ); 11, 10, 39 and 46% in rev-vdW-DF2; 43, 42, 41 and 53% in RPBE; 4, 5, 35 and 24% in ωB97M-V.", "Energies are electronic ones, extrapolated to no smearing, with no zero-point, thermal or entropy terms and no spin–orbit coupling. They hold for this slab and coverage, and the slab's size wasn't varied for this case.", "These are differences between minima. No barrier was calculated, nor any decomposition of the ligands, and each gas is the one written molecule, though some would condense or form larger ones."], "doubts": ["Its metal atoms are sixfold, under a closed layer of bridging F, so it's probably far less reactive than a rough fluorinated surface."], "values": [{"quantity": "energy to take up the last ligand from its acid", "definition": "[the starting surface] + C₂H₆ → [the surface with 1 C₂H₅ on its Al atom and 1 F fewer] + HF", "eV": {"r²SCAN+rVV10": 3.27, "HSE06-D3(BJ)": 3.04, "rev-vdW-DF2": 3.11, "RPBE": 3.45, "ωB97M-V": 3.15}, "agreement": "The 4 methods with dispersion agree on the sign, and span 0.23 eV, or 7% of r²SCAN+rVV10's value. RPBE, without dispersion, has the same sign as r²SCAN+rVV10."}, {"quantity": "energy for the atom to leave with its ligands", "definition": "[the surface with 1 C₂H₅ on its Al atom and 1 F fewer] → [the surface without its Al atom and 3 F] + AlF₂(C₂H₅)", "eV": {"r²SCAN+rVV10": 3.46, "HSE06-D3(BJ)": 3.3, "rev-vdW-DF2": 2.66, "RPBE": 0.74, "ωB97M-V": 3.32}, "agreement": "The 4 methods with dispersion agree on the sign, and span 0.80 eV, or 23% of r²SCAN+rVV10's value. RPBE, without dispersion, has the same sign as r²SCAN+rVV10."}, {"quantity": "energy for the atom to leave as its plain halide", "definition": "[the starting surface] → [the surface without its Al atom and 3 F] + AlF₃", "eV": {"r²SCAN+rVV10": 4.86, "HSE06-D3(BJ)": 4.6, "rev-vdW-DF2": 4.01, "RPBE": 2.45, "ωB97M-V": 4.67}, "agreement": "The 4 methods with dispersion agree on the sign, and span 0.85 eV, or 17% of r²SCAN+rVV10's value. RPBE, without dispersion, has the same sign as r²SCAN+rVV10."}, {"quantity": "energy of the whole removal from this site", "definition": "[the starting surface] + C₂H₆ → [the surface without its Al atom and 3 F] + AlF₂(C₂H₅) + HF", "eV": {"r²SCAN+rVV10": 6.73, "HSE06-D3(BJ)": 6.33, "rev-vdW-DF2": 5.76, "RPBE": 4.19, "ωB97M-V": 6.46}, "agreement": "The 4 methods with dispersion agree on the sign, and span 0.97 eV, or 14% of r²SCAN+rVV10's value. RPBE, without dispersion, has the same sign as r²SCAN+rVV10."}, {"quantity": "dimerisation energy of the product", "definition": "2 AlF₂(C₂H₅) → (AlF₂(C₂H₅))₂", "eV": {"r²SCAN+rVV10": -2.17, "HSE06-D3(BJ)": -2.0, "rev-vdW-DF2": -1.84, "RPBE": -1.44, "ωB97M-V": -2.04}, "agreement": "The 4 methods with dispersion agree on the sign, and span 0.33 eV, or 15% of r²SCAN+rVV10's value. RPBE, without dispersion, has the same sign as r²SCAN+rVV10."}, {"quantity": "energy to take up the last ligand from another reagent", "definition": "[the starting surface] + Zn(C₂H₅)₂ → [the surface with 1 C₂H₅ on its Al atom and 1 F fewer] + ZnF(C₂H₅)", "eV": {"r²SCAN+rVV10": 1.95, "HSE06-D3(BJ)": 1.82, "rev-vdW-DF2": 1.84, "RPBE": 2.17, "ωB97M-V": 1.88}, "agreement": "The 4 methods with dispersion agree on the sign, and span 0.13 eV, or 7% of r²SCAN+rVV10's value. RPBE, without dispersion, has the same sign as r²SCAN+rVV10."}, {"quantity": "energy of the whole removal from this site by that reagent", "definition": "[the starting surface] + Zn(C₂H₅)₂ → [the surface without its Al atom and 3 F] + AlF₂(C₂H₅) + ZnF(C₂H₅)", "eV": {"r²SCAN+rVV10": 5.41, "HSE06-D3(BJ)": 5.12, "rev-vdW-DF2": 4.5, "RPBE": 2.91, "ωB97M-V": 5.2}, "agreement": "The 4 methods with dispersion agree on the sign, and span 0.91 eV, or 17% of r²SCAN+rVV10's value. RPBE, without dispersion, has the same sign as r²SCAN+rVV10."}], "states": {"about": "All of these are r²SCAN+rVV10's, unless a key names another method. An atom's number is its place in the cell, and a bonded neighbour is any atom within about 1.3 times the sum of the covalent radii. A slab's gap and edges are those of the whole thin slab at its k-points, surface states and underside included, so they aren't the material's own. Where a molecule has no bound empty level, its LUMO is a state of its box. The dipole is the whole cell's, and is positive where its positive end is on top. Numbers differ from state to state. Positions are those of the reacting atom, its ligands and their bonded neighbours, or of the atoms around a vacancy, with the vacuum along +z.", "each": [{"state": "the starting surface", "formula": "Al₄₂O₄₂F₄₂", "bonded_neighbours_Å": {"Al104": "F113 1.76, F116 1.76, F120 1.76, O79 1.92, O74 1.92, O73 1.92"}, "bonds_that_tie_it_to_the_surface_Å": {"Al104": [1.76, 1.76, 1.76, 1.92, 1.92, 1.92]}, "bader_charges_e": {"Al104": 2.62}, "gap_eV": {"r²SCAN+rVV10": 7.71, "HSE06-D3(BJ)": 8.7}, "band_edges_from_the_vacuum_eV": {"r²SCAN+rVV10": {"highest_filled": -9.32, "lowest_empty": -1.61}, "HSE06-D3(BJ)": {"highest_filled": -10.19, "lowest_empty": -1.5}}, "dipole_e_Å": -0.04, "positions_Å": "O73 1.11 0.96 10.24; O74 0.28 -1.44 10.24; O79 -1.39 0.48 10.24; Al104 0.00 0.00 11.48; F113 1.52 -0.31 12.31; F116 -1.03 -1.15 12.31; F120 -0.49 1.47 12.31"}, {"state": "the surface with 1 C₂H₅ on its Al atom and 1 F fewer", "formula": "Al₄₂C₂H₅O₄₂F₄₁", "other_starts_relaxed_by_dft_lie_higher_by_eV": [0.0, 0.33], "bonded_neighbours_Å": {"Al104": "F119 1.78, F115 1.79, O73 1.93, O74 1.95, O79 2.02, C126 2.02"}, "bonds_that_tie_it_to_the_surface_Å": {"Al104": [1.78, 1.79, 1.93, 1.95, 2.02]}, "ligands'_bonds_to_metal_atoms_Å": ["C₂H₅: C126–Al95 2.34, C126–Al104 2.02"], "rise_from_its_starting_place_Å": 0.08, "bader_charges_e": {"Al104": 2.58, "C126": -0.86, "sum over the ligands": -0.74}, "gap_eV": {"r²SCAN+rVV10": 6.3, "HSE06-D3(BJ)": 7.08}, "band_edges_from_the_vacuum_eV": {"r²SCAN+rVV10": {"highest_filled": -7.65, "lowest_empty": -1.35}, "HSE06-D3(BJ)": {"highest_filled": -8.31, "lowest_empty": -1.23}}, "dipole_e_Å": 0.15, "positions_Å": "O73 1.12 0.96 10.27; O74 0.29 -1.44 10.27; O79 -1.38 0.48 10.23; Al95 2.68 0.52 11.20; Al104 0.06 0.00 11.56; F115 -1.11 -1.15 12.27; F119 -0.51 1.52 12.28; C126 1.46 -0.43 12.96; C127 0.86 0.21 14.24; H128 2.52 -0.37 13.16; H129 1.30 -1.50 13.00; H130 1.05 1.28 14.29; H131 1.31 -0.26 15.12; H132 -0.22 0.07 14.32"}, {"state": "C₂H₆", "formula": "C₂H₆", "bonded_neighbours_Å": {"H1": "C2 1.09"}, "bader_charges_e": {"H1": -0.02, "C2": 0.06}}, {"state": "HF", "formula": "HF", "bonded_neighbours_Å": {"H1": "F2 0.92"}, "bader_charges_e": {"H1": 0.72, "F2": -0.72}}, {"state": "the surface without its Al atom and 3 F", "formula": "Al₄₁O₄₂F₃₉", "bonded_neighbours_Å": {"O74": "Al96 1.75, Al70 1.79, Al62 1.88", "O79": "Al92 1.75, Al69 1.79, Al62 1.88", "O73": "Al95 1.75, Al67 1.79, Al62 1.88", "Al96": "O74 1.75, O78 1.82, O83 1.86, F112 1.85, F118 1.86", "Al92": "O79 1.75, O76 1.82, O82 1.86, F106 1.85, F116 1.86", "Al95": "O73 1.75, O81 1.82, O88 1.86, F115 1.85, F111 1.86", "F116": "Al103 1.78, Al92 1.86", "F111": "Al99 1.78, Al95 1.86"}, "gap_eV": {"r²SCAN+rVV10": 6.72, "HSE06-D3(BJ)": 7.78}, "dipole_e_Å": 0.28, "positions_Å": "O73 7.45 11.89 10.23; O74 6.58 9.39 10.23; O79 4.84 11.39 10.23; Al92 4.46 12.93 10.98; Al95 8.96 11.46 10.98; Al96 5.44 8.29 10.98; F111 8.82 12.80 12.26; F116 3.37 12.13 12.26"}, {"state": "AlF₂(C₂H₅)", "formula": "AlC₂H₅F₂", "bonded_neighbours_Å": {"Al1": "F3 1.64, F2 1.64, C4 1.93"}, "bader_charges_e": {"Al1": 2.48, "F2": -0.88, "F3": -0.89, "C4": -0.73}, "homo_lumo_gap_eV": {"r²SCAN+rVV10": 6.34, "HSE06-D3(BJ)": 6.93}, "positions_Å": "Al1 7.35 7.19 7.50; F2 8.17 7.42 6.09; F3 6.20 6.01 7.50; C4 7.72 8.26 9.07; C5 8.85 9.29 8.90; H6 7.95 7.57 9.89; H7 6.79 8.75 9.37; H8 8.62 10.00 8.11; H9 9.79 8.82 8.64; H10 9.01 9.86 9.82"}, {"state": "AlF₃", "formula": "AlF₃", "bonded_neighbours_Å": {"Al1": "F4 1.63, F3 1.63, F2 1.63"}, "bader_charges_e": {"Al1": 2.6, "F4": -0.87}}, {"state": "(AlF₂(C₂H₅))₂", "formula": "Al₂C₄H₁₀F₄", "other_starts_relaxed_by_dft_lie_higher_by_eV": [0.05], "bonded_neighbours_Å": {"Al1": "F3 1.65, F12 1.81, F2 1.81, C4 1.93", "Al11": "F13 1.65, F2 1.81, F12 1.81, C14 1.93"}, "bader_charges_e": {"Al1": 2.52, "Al11": 2.52, "F13": -0.88, "C14": -0.72}}, {"state": "Zn(C₂H₅)₂", "formula": "ZnC₄H₁₀", "bonded_neighbours_Å": {"Zn1": "C2 1.93, C9 1.93"}, "bader_charges_e": {"Zn1": 0.78, "C9": -0.31}}, {"state": "ZnF(C₂H₅)", "formula": "ZnC₂H₅F", "bonded_neighbours_Å": {"Zn1": "F2 1.74, C3 1.90"}, "bader_charges_e": {"Zn1": 0.99, "F2": -0.72, "C3": -0.27}}]}, "run_times": ["r²SCAN+rVV10 relaxation in our DFT code, with the learned potential PET-MAD choosing the steps, 6 runs (122 to 132 atoms): 31 to 147 s each on 16 vCPUs (AMD EPYC, Intel Xeon).", "r²SCAN+rVV10 single point in our DFT code, with a search for lower electronic states, 6 runs (122 to 132 atoms): 44 to 105 s each on 16 vCPUs (AMD EPYC, Intel Xeon, Intel Xeon 6975P-C).", "search for low forms with the learned potential PET-MAD and D3(BJ), 5 runs (122 to 132 atoms): 1,740 to 4,270 s each on 16 vCPUs (AMD EPYC, Intel Xeon).", "search for low forms with the learned potential PET-MAD and D3(BJ) (126 atoms): 1,660 s on 32 vCPUs (Intel Xeon).", "rev-vdW-DF2 single point in our DFT code, with a search for lower electronic states, 4 runs (122 to 132 atoms): 33 to 96 s each on 16 vCPUs (AMD EPYC, Intel Xeon).", "RPBE single point in our DFT code, with a search for lower electronic states, 4 runs (122 to 132 atoms): 27 to 40 s each on 16 vCPUs (AMD EPYC, AMD EPYC 9R45).", "HSE06-D3(BJ) single point in our DFT code, with a search for lower electronic states, 3 runs (122 to 126 atoms): 11 to 13 s each on one H200.", "ωB97M-V single point in our DFT code, with a search for lower electronic states, 3 runs (122 to 126 atoms): 25 to 26 s each on one H200.", "HSE06-D3(BJ) single point in our DFT code, with a search for lower electronic states (132 atoms): 433 s on 16 vCPUs (Intel Xeon Platinum 8488C).", "ωB97M-V single point in our DFT code, with a search for lower electronic states (132 atoms): 1,410 s on 16 vCPUs (Intel Xeon).", "search for a molecule's low forms with the learned potential OrbMol-v2, 7 runs (2 to 19 atoms): 11 to 112 s each on 8 vCPUs (AMD EPYC, Intel Xeon).", "r²SCAN+rVV10 relaxation of a molecule in our DFT code, with the learned potential OrbMol-v2 choosing the steps, 8 runs (2 to 20 atoms): 12 to 77 s each on 16 vCPUs (AMD EPYC, Intel Xeon).", "r²SCAN+rVV10 single point of a molecule in our DFT code, with a search for lower electronic states, 6 runs (2 to 15 atoms): 29 to 118 s each on 8 vCPUs (AMD EPYC, AMD EPYC 9755).", "rev-vdW-DF2 single point of a molecule in our DFT code, with a search for lower electronic states, 6 runs (2 to 15 atoms): 18 to 62 s each on 8 vCPUs (AMD EPYC, AMD EPYC 9755).", "RPBE single point of a molecule in our DFT code, with a search for lower electronic states, 6 runs (2 to 15 atoms): 9 to 29 s each on 8 vCPUs (AMD EPYC, AMD EPYC 9755).", "HSE06-D3(BJ) single point of a molecule in our DFT code, with a search for lower electronic states, 4 runs (2 to 10 atoms): 19 to 85 s each on 8 vCPUs (AMD EPYC, AMD EPYC 9755).", "ωB97M-V single point of a molecule in our DFT code, with a search for lower electronic states, 3 runs (2 to 8 atoms): 63 to 66 s each on 8 vCPUs (AMD EPYC).", "a run of our DFT code that needed more memory (10 atoms): 163 s on 8 vCPUs (Intel Xeon).", "ωB97M-V single point of a molecule in our DFT code, with a search for lower electronic states, 2 runs (10 to 20 atoms): 92 to 165 s each on 16 vCPUs (Intel Xeon).", "r²SCAN+rVV10 single point of a molecule in our DFT code, with a search for lower electronic states, 2 runs (20 atoms): 68 s each on 16 vCPUs (Intel Xeon).", "rev-vdW-DF2 single point of a molecule in our DFT code, with a search for lower electronic states (20 atoms): 33 s on 16 vCPUs (AMD EPYC).", "RPBE single point of a molecule in our DFT code, with a search for lower electronic states (20 atoms): 18 s on 16 vCPUs (AMD EPYC).", "HSE06-D3(BJ) single point of a molecule in our DFT code, with a search for lower electronic states (20 atoms): 99 s on 16 vCPUs (AMD EPYC 9755).", "HSE06-D3(BJ) single point of a molecule in our DFT code, with a search for lower electronic states, 2 runs (9 to 15 atoms): 10 to 13 s each on one H200.", "ωB97M-V single point of a molecule in our DFT code, with a search for lower electronic states, 2 runs (9 to 15 atoms): 15 to 20 s each on one H200."]}